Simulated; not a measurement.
{"formula": "VMoO5", "space_group": "P4/n", "property": "band gap", "method": {"name": "HSE06, without phonons or spin–orbit coupling", "program": "dft", "known_error": "In our tests on seven magnetic oxides of Ti or V, HSE06's gap was 0.9 to 2.2 eV wider than the measured one."}, "notes": ["Excitations within a partly filled d shell can absorb light far below this gap.", "The remaining notes are on the crystal's structure and ground state.", "r²SCAN+U+rVV10 can choose the wrong magnetic order, or give one to a crystal that really has none.", "A U can give moments to a compound with one d electron that really has none, as it does the metal SrVO₃, and VO₂, whose ions really pair."], "structure": {"origin_choice": 2, "cell": {"a": 6.553, "c": 4.127}, "sites": [["V", "2c", 0.25, 0.25, 0.3434], ["Mo", "2a", 0.25, 0.75, 0], ["O", "2c", 0.25, 0.25, 0.7326], ["O", "8g", 0.0367, 0.6911, 0.7563]], "relaxed_in": "r²SCAN+U+rVV10 (U = 1 eV on V and 2.7 eV on Mo)", "starting_structure": "a measured one from the Crystallography Open Database"}, "values": {"band_gap_eV": 3.15, "gap_type": "indirect, but nearly direct", "valence_top_at": "A", "conduction_bottom_at": "M", "least_direct_gap_eV": 3.17, "least_direct_gap_at": "M", "sizes_of_the_largest_moments_within_atomic_spheres_μB": {"V": 0.69, "O": 0.1}}, "measured": ["Measured: band gap 1.6 eV (photoacoustic spectroscopy).", "Measured: optical gap 0.9 eV (direct allowed extrapolation, lower of two edges, photoacoustic spectroscopy).", "Measured: optical gap 0.9 eV (direct allowed plot, lower of two edges, photoacoustic spectroscopy).", "Measured: ordered moment 0.41 μB (for V, 2 K, neutron powder diffraction)."], "ground_state": {"method": "r²SCAN+U+rVV10", "program": "dft", "energy_above_hull_meV_per_atom": 5, "band_gap_eV": 1.81, "magnetic_order": "antiferromagnetic"}, "notes_on_the_results": {"notes": ["The remaining notes are on the crystal's structure and ground state.", "An estimate puts this formula's other structure higher. It rests on a stored DFT result in the DFT code's r²SCAN+U, shifted by a fit to the scale of the DFT code's r²SCAN+U+rVV10. Only the shift depends on a structure that a learned potential relaxed."]}, "run_times": {"this_property": ["HSE06 single point with band energies, 2 runs (14 atoms, 54 k-points, spin-polarised): 59 s (bands at 2 k-points) and 89 s (bands at 1 k-point) on 16 vCPUs (AMD EPYC)."]}}